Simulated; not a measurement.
{"formula": "C9H8MgN2O6", "space_group": "Cc", "property": "electric field gradients and quadrupole couplings", "method": {"name": "r²SCAN+rVV10", "program": "dft", "known_error": "In our tests on 74 crystals, 83 quadrupole couplings of various elements lay typically 10% from the measured ones, and within 25% four times in five, though small ones can be far off."}, "notes": ["The gradients are for atoms at rest. Vzz is the tensor's principal value of largest size. A coupling is the size of eQVzz/h, for the isotope's tabulated quadrupole moment Q (Stone, IAEA, INDC(NDS)-0833, 2021). A site's number counts its element's sites in the structure's order.", "Our tests had no ²H, and no ¹⁴N in a molecule. Where water or a CH₃, NH₃ or NH₄ group turns, a measured coupling is an average, and can be far smaller.", "The remaining notes are on the crystal's structure and ground state.", "The gap in r²SCAN+rVV10 is typically 20 to 30% too narrow, by our tests."], "structure": {"cell": {"a": 7.484, "b": 18.715, "c": 7.069, "beta": 97.98}, "sites": [["N", "4a", 0, 0.0646, 0], ["N", "4a", 0.2307, 0.3833, 0.4412], ["H", "4a", 0.0196, 0.0915, 0.5027], ["H", "4a", 0.1366, 0.0635, 0.0307], ["H", "4a", 0.1845, 0.1908, 0.3384], ["H", "4a", 0.2376, 0.2587, 0.2285], ["H", "4a", 0.2458, 0.2007, 0.7341], ["H", "4a", 0.3341, 0.1384, 0.6277], ["H", "4a", 0.4224, 0.0311, 0.8463], ["H", "4a", 0.4727, 0.3223, 0.5066], ["Mg", "4a", 0.0179, 0.3077, 0.4787], ["C", "4a", 0.0521, 0.5046, 0.8759], ["C", "4a", 0.0678, 0.4312, 0.86], ["C", "4a", 0.2087, 0.4562, 0.4254], ["C", "4a", 0.2354, 0.3961, 0.9069], ["C", "4a", 0.2509, 0.3166, 0.8896], ["C", "4a", 0.377, 0.4906, 0.4653], ["C", "4a", 0.3919, 0.4354, 0.9657], ["C", "4a", 0.3944, 0.106, 0.2915], ["C", "4a", 0.4064, 0.3735, 0.4839], ["O", "4a", 0.1583, 0.2419, 0.317], ["O", "4a", 0.1522, 0.285, 0.7545], ["O", "4a", 0.2794, 0.1105, 0.4049], ["O", "4a", 0.3335, 0.1613, 0.7525], ["O", "4a", 0.3631, 0.1263, 0.1203], ["O", "4a", 0.3635, 0.2842, 1.0098]], "relaxed_in": "r²SCAN+rVV10", "starting_structure": "a measured one from the Crystallography Open Database"}, "values": {"sites": {"N1": {"Vzz_1e21_V_per_m2": -5.45, "asymmetry": 0.28, "Vzz_axis": "at 90° to the line to its nearest atom, an H", "isotope": "14N", "quadrupole_coupling_size_MHz": 2.7, "highest_NQR_line_MHz": 2.21}, "N2": {"Vzz_1e21_V_per_m2": -5.98, "asymmetry": 0.51, "Vzz_axis": "at 51° to its shortest bond (to C)", "isotope": "14N", "quadrupole_coupling_size_MHz": 2.95, "highest_NQR_line_MHz": 2.59}, "H1": {"Vzz_1e21_V_per_m2": 2.86, "asymmetry": 0.07, "isotope": "2H", "quadrupole_coupling_size_MHz": 0.198, "highest_NQR_line_MHz": 0.152}, "H2": {"Vzz_1e21_V_per_m2": 3.4, "asymmetry": 0.12, "isotope": "2H", "quadrupole_coupling_size_MHz": 0.235, "highest_NQR_line_MHz": 0.183}, "H3": {"Vzz_1e21_V_per_m2": 3.18, "asymmetry": 0.16, "isotope": "2H", "quadrupole_coupling_size_MHz": 0.22, "highest_NQR_line_MHz": 0.173}, "H4": {"Vzz_1e21_V_per_m2": 3.84, "asymmetry": 0.12, "isotope": "2H", "quadrupole_coupling_size_MHz": 0.265, "highest_NQR_line_MHz": 0.207}, "H5": {"Vzz_1e21_V_per_m2": 3.32, "asymmetry": 0.15, "isotope": "2H", "quadrupole_coupling_size_MHz": 0.23, "highest_NQR_line_MHz": 0.181}, "H6": {"Vzz_1e21_V_per_m2": 3.29, "asymmetry": 0.14, "isotope": "2H", "quadrupole_coupling_size_MHz": 0.227, "highest_NQR_line_MHz": 0.178}, "H7": {"Vzz_1e21_V_per_m2": 2.86, "asymmetry": 0.08, "isotope": "2H", "quadrupole_coupling_size_MHz": 0.198, "highest_NQR_line_MHz": 0.152}, "H8": {"Vzz_1e21_V_per_m2": 2.82, "asymmetry": 0.08, "isotope": "2H", "quadrupole_coupling_size_MHz": 0.195, "highest_NQR_line_MHz": 0.15}, "Mg": {"Vzz_1e21_V_per_m2": 0.56, "asymmetry": 0.39, "isotope": "25Mg", "quadrupole_coupling_size_MHz": 2.68, "highest_NQR_line_MHz": 0.78}, "C1": {"Vzz_1e21_V_per_m2": 2.26, "asymmetry": 0.05}, "C2": {"Vzz_1e21_V_per_m2": 2.14, "asymmetry": 0.34}, "C3": {"Vzz_1e21_V_per_m2": -2.29, "asymmetry": 0.54}, "C4": {"Vzz_1e21_V_per_m2": 1.58, "asymmetry": 0.5}, "C5": {"Vzz_1e21_V_per_m2": 3.83, "asymmetry": 0.39}, "C6": {"Vzz_1e21_V_per_m2": -2.69, "asymmetry": 0.22}, "C7": {"Vzz_1e21_V_per_m2": 2.66, "asymmetry": 0.38}, "C8": {"Vzz_1e21_V_per_m2": 4.17, "asymmetry": 0.29}, "C9": {"Vzz_1e21_V_per_m2": -2.62, "asymmetry": 0.58}, "O1": {"Vzz_1e21_V_per_m2": -14.0, "asymmetry": 0.78, "isotope": "17O", "quadrupole_coupling_size_MHz": 8.65, "highest_NQR_line_MHz": 2.37}, "O2": {"Vzz_1e21_V_per_m2": -12.5, "asymmetry": 0.72, "isotope": "17O", "quadrupole_coupling_size_MHz": 7.74, "highest_NQR_line_MHz": 2.14}, "O3": {"Vzz_1e21_V_per_m2": -12.5, "asymmetry": 0.47, "isotope": "17O", "quadrupole_coupling_size_MHz": 7.74, "highest_NQR_line_MHz": 2.23}, "O4": {"Vzz_1e21_V_per_m2": -13.1, "asymmetry": 0.79, "isotope": "17O", "quadrupole_coupling_size_MHz": 8.13, "highest_NQR_line_MHz": 2.23}, "O5": {"Vzz_1e21_V_per_m2": -13.0, "asymmetry": 0.53, "isotope": "17O", "quadrupole_coupling_size_MHz": 8.03, "highest_NQR_line_MHz": 2.3}, "O6": {"Vzz_1e21_V_per_m2": -13.4, "asymmetry": 0.59, "isotope": "17O", "quadrupole_coupling_size_MHz": 8.32, "highest_NQR_line_MHz": 2.36}}}, "ground_state": {"method": "r²SCAN+rVV10", "program": "dft", "energy_above_hull_meV_per_atom": 147, "magnetic_order": "none"}, "notes_on_the_results": {"notes": ["By Löwdin's projections, N1's p orbital along the axis of Vzz holds 1.52 electrons, and the two across it 1.24 each on average; N2's p orbital along the axis of Vzz holds 1.57 electrons, and the two across it 1.23 each on average. These counts move charge from anions to cations, so they compare only between sites with like neighbours, and to about 0.03 electron. In our tests such counts followed large changes of a gradient, but not always those of about 10%."]}, "run_times": {"this_property": ["r²SCAN+rVV10 single point with electric field gradients (52 atoms, 90 k-points): 44 s on 16 vCPUs (AMD EPYC).", "r²SCAN+rVV10 single point (52 atoms, 90 k-points): 52 s on 16 vCPUs (AMD EPYC).", "Together these used 26 vCPU-minutes."]}}